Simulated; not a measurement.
{"formula": "ScRhGa5", "space_group": "P4/mmm", "property": "electric field gradients and quadrupole couplings", "method": {"name": "r²SCAN", "program": "dft", "known_error": "In our tests on 74 crystals, 83 quadrupole couplings of various elements lay typically 10% from the measured ones, and within 25% four times in five, though small ones can be far off."}, "notes": ["The gradients are for atoms at rest. Vzz is the tensor's principal value of largest size. A coupling is the size of eQVzz/h, for the isotope's tabulated quadrupole moment Q (Stone, IAEA, INDC(NDS)-0833, 2021). A site's number counts its element's sites in the structure's order."], "caution": "Some of these results are doubtful; see the notes after them.", "structure": {"cell": {"a": 4.205, "c": 6.647}, "sites": [["Sc", "1a", 0, 0, 0], ["Rh", "1b", 0, 0, 0.5], ["Ga", "1c", 0.5, 0.5, 0], ["Ga", "4i", 0, 0.5, 0.2944]], "relaxed_in": "r²SCAN", "starting_structure": "a calculated one from the Open Quantum Materials Database"}, "values": {"sites": {"Sc": {"Vzz_1e21_V_per_m2": -1.07, "asymmetry": 0.0, "isotope": "45Sc", "quadrupole_coupling_size_MHz": 5.69, "highest_NQR_line_MHz": 1.22}, "Rh": {"Vzz_1e21_V_per_m2": 0.31, "asymmetry": 0.0}, "Ga1": {"Vzz_1e21_V_per_m2": 3.15, "asymmetry": 0.0, "Vzz_axis": "along c", "isotope": "69Ga", "quadrupole_coupling_size_MHz": 13.0, "highest_NQR_line_MHz": 6.52}, "Ga2": {"Vzz_1e21_V_per_m2": 11.9, "asymmetry": 0.55, "Vzz_axis": "at right angles to c", "isotope": "69Ga", "quadrupole_coupling_size_MHz": 49.3, "highest_NQR_line_MHz": 25.8}}}, "ground_state": {"method": "r²SCAN", "program": "dft", "energy_above_hull_meV_per_atom": 0, "magnetic_order": "none"}, "notes_on_the_results": {"notes": ["By Löwdin's projections, Ga1's p orbital along the axis of Vzz holds 0.68 electrons, and the two across it 0.77 each on average; Ga2's p orbital along the axis of Vzz holds 0.53 electrons, and the two across it 0.77 each on average. These counts move charge from anions to cations, so they compare only between sites with like neighbours, and to about 0.03 electron. In our tests such counts followed large changes of a gradient, but not always those of about 10%.", "At Sc and Rh, a coarser mesh of k-points may change the gradient by up to a quarter, or by 0.04 × 10²¹ V/m² where it is small."]}, "run_times": {"this_property": ["r²SCAN single point with electric field gradients (7 atoms, 3,388 k-points): 10 s on 16 vCPUs (AMD EPYC).", "r²SCAN single point with electric field gradients (7 atoms, 1,536 k-points): 12 s on 4 vCPUs (AMD EPYC).", "r²SCAN single point (7 atoms, 720 k-points): 29 s on 4 vCPUs (AMD EPYC).", "Together these used 5.4 vCPU-minutes."]}}